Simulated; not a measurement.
{"formula": "Ti3PdC", "space_group": "I4/mcm", "property": "relaxed structure and formation energy", "method": {"name": "r²SCAN", "program": "dft", "known_error": "On alloys and other crystals with few anions or none in our tests, it missed measured formation enthalpies by 0.05 eV per atom and volumes by 1.5% on average. Its competing phases and elements may have used any of our builds. Put on one zero, their energies agreed within 0.13 meV per atom in nine of ten, but about one magnetic run in fifty ended in another state."}, "notes": ["A learned potential took the relaxation's first steps, and DFT finished it. No distortion of lower symmetry was looked for, except any that an order of spins or orbitals brings, so the crystal may be unstable against one.", "The hull is built from a list of measured and predicted phases of these elements, in the same method. Most of those were relaxed by a learned potential and then loosely by DFT, which in a few left the potential's cell as it was.", "In our tests the cohesive energies of 22 transition metals missed by 0.4 eV per atom on average, and a compound carries its elements' errors in proportion.", "The states at the Fermi level are averaged over about 0.1 eV.", "A label such as Ti1 counts that element's sites, in the structure's order.", "Our list of phases has no other structure of this formula, so none was compared."], "structure": {"cell": {"a": 5.815, "c": 8.395}, "sites": [["Ti", "4a", 0, 0, 0.25], ["Ti", "8h", 0.1956, 0.6956, 0], ["Pd", "4b", 0, 0.5, 0.25], ["C", "4c", 0, 0, 0]], "relaxed_in": "r²SCAN", "before_relaxation": {"source": "a calculated one, made by putting other elements into a structure from the Materials Project or the Crystallography Open Database and relaxing it with the learned potential PET-OMat", "space_group": "I4/mcm", "cell": {"a": 5.833, "c": 8.44}, "sites": [["Ti", "4a", 0, 0, 0.25], ["Ti", "8h", 0.1973, 0.6973, 0], ["Pd", "4b", 0, 0.5, 0.25], ["C", "4c", 0, 0, 0]]}}, "values": {"formation_energy_eV_per_atom": -0.688, "energy_above_hull_meV_per_atom": 11, "cohesive_energy_eV_per_atom": 5.84, "band_gap_eV": 0.0, "states_at_fermi_level_per_eV_per_atom": 0.42, "unenhanced_sommerfeld_coefficient_mJ_per_K2_per_mol_of_atoms": 0.99, "density_g_per_cm3": 6.13, "volume_Å3_per_atom": 14.19, "magnetic_order": "none", "dimensions_of_bonding": 3, "is_polar": false, "nearest_neighbours_Å": {"Ti–C": 2.1, "Ti–Pd": 2.64}, "neighbours": {"Ti1": "2 C at 2.10 Å (180° apart), 4 Pd at 2.91 Å and 8 Ti at 2.97 Å", "Ti2": "2 C at 2.10 Å (155° apart), 4 Pd (2 at 2.64 and 2 at 3.27 Å) and 9 Ti (4 at 2.97, 4 at 2.98 and 1 at 3.22 Å)", "Pd": "12 Ti (4 at 2.64, 4 at 2.91 and 4 at 3.27 Å)", "C": "6 Ti at 2.10 Å [CTi₆ octahedron]"}, "lowest_mixture_of_other_formulas": [{"formula": "Ti3C2", "space_group": "Fddd", "share_of_atoms": 0.5, "formation_energy_eV_per_atom": -0.903, "structure_is_from": "Alexandria"}, {"formula": "Ti2Pd", "space_group": "I4/mmm", "share_of_atoms": 0.375, "formation_energy_eV_per_atom": -0.453, "structure_is_from": "the Materials Project"}, {"formula": "Ti2Pd3", "space_group": "Cmcm", "share_of_atoms": 0.125, "formation_energy_eV_per_atom": -0.616, "structure_is_from": "the Materials Project"}], "energy_above_that_mixture_meV_per_atom": 11}, "notes_on_the_results": {"notes": ["The formation energy is relative to ω-Ti (lower in r²SCAN than its usual form), fcc Pd (ferromagnetic in r²SCAN, unlike the real metal; the moments lower that metal by about 10 meV per Pd atom) and graphite.", "No lower state came from starting with parallel spins."]}, "run_times": {"relaxation_and_ground_state": ["The learned potential PET-MAD, first guess at the structure, which DFT may not use (10 atoms): 15 s on 4 vCPUs (AMD EPYC).", "r²SCAN single point, 4 runs (10 atoms): from 9 s (6×6×6 k-mesh, light settings) to 20 s (6×6×6 k-mesh, spin-polarised, light settings) on 4 vCPUs (Intel Xeon), summing to 59 s.", "r²SCAN single point (10 atoms, 600 k-points): 6 s on 16 vCPUs (AMD EPYC).", "r²SCAN relaxation (10 atoms, 7×7×7 k-mesh, 6 steps): 16 s on 4 vCPUs (Intel Xeon 6975P-C).", "r²SCAN single point with band energies (10 atoms, 7×7×7 k-mesh, bands at 153 k-points): 26 s on 4 vCPUs (Intel Xeon Platinum 8488C).", "Together these used 9.3 vCPU-minutes."]}}